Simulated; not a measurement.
{"material": "Pm-3m Ti₃AlC(100) on I4/m Ta₄N₅(001)", "family": "joints between two conductors", "design": {"substrate": "Ta4N5", "film": "Ti3AlC", "fit": 1}, "method": "One abrupt interface between two stoichiometric slabs in vacuum, at 0 K, with the film strained to the substrate. Indices are on the axes of each space group's standard setting. Each crystal was relaxed beforehand in r²SCAN+rVV10 in VASP. The learned potential PET-MAD ranked its faces and endings, and with D3 chose the arrangement, and but for magnetic metals and some other magnets set the film's thinning and inner displacements and each slab's far face, which DFT holds as they are. r²SCAN+rVV10 in our DFT code (PAW, 480 eV, dipole correction) relaxed up to 6 Å on each side of the interface, and the same atoms of each slab alone, for up to three pairs of endings. The values are those of the pair with the highest work of separation less the cost of its two cuts, which is the potential's less what the bare slabs gain in DFT.", "check_against_measurements": {"summary": "The works were compared with published values for 30 pairs. The 6 pairs of solid elements, whose values rest on estimated surface energies, were 0.27 J/m² off (root mean square), but the 24 of a metal on a carbide, nitride or boride, mostly measured as liquid drops and then raised by 28% (the median by which the solid metals' calculated surface energies exceed their liquids' measured surface tensions), were 1.3 J/m² too high on average, and their differences hardly beat predicting none (1.15 against 1.26 J/m²). The work functions of 41 faces, nearly all of elements, were 0.31 eV off, and 0.11 eV too low on average. Works between other compounds, and the distance, are unchecked. About a fifth of the library was added after this comparison: most of its magnets, ordered alloys and semimetals, every crystal of over 24 atoms, and those with Pr, Nd or a noble gas.", "properties": {"work of separation": {"bar": "missed, with an error in a change of 1.18 J/m², against a bar of 0.45 and 1.44 for predicting no change", "least_change_taken_as_resolved": "1.45 J/m²"}, "contact potential": {"bar": "missed, with an error in a change of 0.41 eV, against a bar of 0.30 and 0.82 for predicting no change", "least_change_taken_as_resolved": "0.45 eV"}}}, "warnings": ["Nothing tests how far the two crystals would react in time, or whether this interface could be grown. Other faces, endings or oxygen contents can give very different values."], "substrate": {"formula": "Ta4N5", "space_group": "I4/m", "lattice_lengths_A": [6.849, 6.849, 4.263], "face": "(001)", "cells_in_the_ending": 1, "outer_planes_before_relaxing": "Ta₄N₅, Ta₄N₅ at 2.1 Å", "on_the_relaxed_bare_face": "each element's outermost atom lies at a depth of 0.0 Å for N and 0.4 Å for Ta", "bare_work_function_eV": 2.86}, "film": {"formula": "Ti3AlC", "space_group": "Pm-3m", "lattice_lengths_A": [4.163, 4.163, 4.163], "face": "(100)", "cells_in_the_ending": 1, "outer_planes_before_relaxing": "Ti₂C, TiAl at 2.1 Å", "on_the_relaxed_bare_face": "each element's outermost atom lies at a depth of 0.0 Å for C, 0.3 Å for Ti and 2.2 Å for Al", "note": "The lattice lengths are the unstrained crystal's, and the bare levels the strained film's.", "bare_work_function_eV": 4.39}, "fit": "5 cells of Ti₃AlC(100) on 2 of Ta₄N₅(001), with [02-1] along [110], in 93.8 Å² and 183 atoms; the film is strained by +4.0% and +4.0% in the plane and −2.0% along its normal", "values": {"work_of_separation_J_per_m2": 4.6, "shortest_distance_across_A": 2.02, "contact_potential_eV": 1.54}, "standard_errors": {}, "definitions": {"work_of_separation_J_per_m2": "The energy to part the interface into two relaxed slabs, with the film still strained.", "shortest_distance_across_A": "The shortest distance between an atom of the substrate and one of the film.", "contact_potential_eV": "The film's work function less the substrate's, on the bare faces that join."}, "search": ["the learned potential PET-MAD, with D3's dispersion, relaxed 32 placings of 2 pairs of endings, and has a work of separation of 4.62 J/m² for this one", "Ta₄N₅ ends, before relaxing and in one cell of its face, in Ta₄N₅, Ta₄N₅ at 2.1 Å", "Ti₃AlC ends, before relaxing and in one cell of its face, in Ti₂C, TiAl at 2.1 Å"], "other_endings": ["in the same DFT with Ti₃AlC ending in TiAl, Ti₂C at 2.1 Å, which ranks 1.22 J/m² behind: contact potential +0.60 eV and work of separation 3.38 J/m², with a bare work function of 3.45 eV for Ti₃AlC and Ti–N nearest across (its joined cell's furthest atom, of N, moved 0.21 Å)"], "bonding": "shortest distance across 2.02 Å (Ti–N, the film's atom first); contacts within 1.17 times their covalent radii and 0.7 Å of both atoms' shortest: Ti–N 10.7 per nm² at 2.02–2.21 Å, C–Ta 4.3 per nm² at 2.11 Å", "structure": {"cell_A": [[6.849, 6.849, 0.0], [-6.849, 6.849, 0.0], [0.0, 0.0, 38.4]], "symbols": "Ta Ta Ta Ta N N N N N Ta Ta Ta Ta N N N N N Ta Ta Ta Ta N N N N N Ta Ta Ta Ta N N N N N Ta Ta Ta Ta N N N N N Ta Ta Ta Ta N N N N N Ta Ta Ta Ta N N N N N Ta Ta Ta Ta N N N N N Ta Ta Ta Ta N N N N N Ta Ta Ta Ta N N N N N Ta Ta Ta Ta N N N N N Ta Ta Ta Ta N N N N N Ti Al Ti Ti C Ti Al Ti Ti C Ti Al Ti Ti C Ti Al Ti Ti C Ti Al Ti Ti C Ti Al Ti Ti C Ti Al Ti Ti C Ti Al Ti Ti C Ti Al Ti Ti C Ti Al Ti Ti C Ti Al Ti Ti C Ti Al Ti Ti C Ti Al Ti Ti C Ti Al Ti Ti C Ti Al Ti Ti C", "substrate_atoms": 108, "positions_from_the_learned_potential_A": [[1.39, 4.2, 8.01], [-1.39, 9.48, 8.0], [-4.21, 8.24, 8.0], [4.21, 5.46, 8.0], [-3.43, 10.27, 7.67], [-0.67, 11.54, 7.77], [0.68, 2.15, 7.77], [2.16, 6.17, 7.77], [-2.16, 7.52, 7.77], [-1.94, 7.53, 9.97], [1.93, 6.16, 9.97], [-0.68, 11.76, 9.97], [0.68, 1.93, 9.97], [-0.0, 13.69, 10.04], [-4.06, 8.22, 9.98], [4.06, 5.47, 9.98], [-1.38, 9.64, 9.98], [1.37, 4.06, 9.98], [1.48, 4.15, 12.11], [-1.49, 9.54, 12.11], [-4.16, 8.33, 12.11], [4.15, 5.36, 12.11], [-3.42, 10.27, 12.14], [-0.64, 11.57, 12.12], [0.64, 2.13, 12.12], [2.12, 6.22, 12.12], [-2.13, 7.48, 12.12], [-1.93, 7.56, 14.25], [1.93, 6.14, 14.25], [-0.71, 11.76, 14.25], [0.71, 1.93, 14.25], [0.0, 13.69, 14.24], [-4.06, 8.17, 14.24], [4.06, 5.53, 14.24], [-1.32, 9.65, 14.24], [1.32, 4.06, 14.24], [1.49, 4.15, 16.37], [-1.49, 9.55, 16.37], [-4.15, 8.33, 16.37], [4.15, 5.36, 16.37], [-3.42, 10.27, 16.32], [-0.65, 11.56, 16.37], [0.65, 2.15, 16.37], [2.14, 6.21, 16.38], [-2.14, 7.49, 16.38], [-1.99, 7.6, 18.6], [2.0, 6.11, 18.6], [-0.74, 11.7, 18.6], [0.75, 2.0, 18.59], [-0.0, 0.0, 18.5], [-4.08, 8.2, 18.51], [4.09, 5.51, 18.51], [-1.34, 9.62, 18.51], [1.34, 4.08, 18.51], [1.39, 11.05, 8.01], [-1.39, 2.64, 8.0], [2.64, 8.24, 8.0], [-2.64, 5.46, 8.0], [3.42, 10.27, 7.67], [-0.67, 4.69, 7.77], [0.68, 9.0, 7.77], [-4.69, 6.17, 7.77], [4.69, 7.52, 7.77], [4.91, 7.53, 9.97], [-4.92, 6.16, 9.97], [-0.68, 4.91, 9.97], [0.68, 8.78, 9.97], [-0.0, 6.84, 10.04], [2.79, 8.22, 9.98], [-2.79, 5.47, 9.98], [-1.38, 2.79, 9.98], [1.37, 10.91, 9.98], [1.48, 11.0, 12.11], [-1.49, 2.69, 12.11], [2.69, 8.33, 12.11], [-2.7, 5.36, 12.11], [3.42, 10.27, 12.14], [-0.64, 4.72, 12.12], [0.64, 8.98, 12.12], [-4.72, 6.22, 12.12], [4.72, 7.48, 12.12], [4.91, 7.56, 14.25], [-4.91, 6.14, 14.25], [-0.71, 4.91, 14.25], [0.7, 8.78, 14.25], [-0.0, 6.85, 14.24], [2.78, 8.17, 14.24], [-2.78, 5.54, 14.24], [-1.32, 2.79, 14.24], [1.31, 10.91, 14.24], [1.47, 10.98, 16.39], [-1.47, 2.72, 16.39], [2.72, 8.32, 16.39], [-2.72, 5.38, 16.39], [3.43, 10.27, 16.33], [-0.64, 4.76, 16.35], [0.64, 8.94, 16.36], [-4.76, 6.21, 16.36], [4.76, 7.49, 16.36], [4.85, 7.59, 18.45], [-4.85, 6.11, 18.45], [-0.74, 4.85, 18.45], [0.74, 8.85, 18.45], [0.0, 6.85, 18.5], [2.76, 8.18, 18.49], [-2.76, 5.53, 18.49], [-1.32, 2.77, 18.49], [1.33, 10.94, 18.49], [0.69, 2.05, 30.73], [-0.68, 4.79, 30.59], [1.38, 4.11, 28.74], [-1.37, 2.74, 28.74], [0.69, 2.05, 28.78], [0.69, 2.05, 26.73], [-0.68, 4.8, 26.73], [1.38, 4.11, 24.7], [-1.36, 2.75, 24.72], [0.69, 2.06, 24.71], [0.69, 2.07, 22.69], [-0.68, 4.8, 22.65], [1.36, 4.11, 20.57], [-1.4, 2.79, 20.54], [0.68, 2.07, 20.67], [-2.05, 7.53, 30.73], [-3.42, 10.27, 30.59], [-1.36, 9.59, 28.74], [-4.11, 8.22, 28.74], [-2.05, 7.53, 28.78], [-2.05, 7.53, 26.73], [-3.42, 10.28, 26.73], [-1.37, 9.59, 24.7], [-4.1, 8.22, 24.71], [-2.05, 7.54, 24.71], [-2.07, 7.53, 22.69], [3.43, 3.43, 22.57], [-1.35, 9.59, 20.58], [-4.11, 8.2, 20.57], [-2.07, 7.53, 20.67], [-0.68, 11.64, 30.73], [4.8, 7.53, 30.59], [-6.84, 6.85, 28.74], [4.11, 5.48, 28.74], [-0.68, 11.64, 28.78], [-0.68, 11.64, 26.73], [4.8, 7.54, 26.73], [-6.84, 6.85, 24.69], [4.11, 5.47, 24.7], [-0.68, 11.64, 24.71], [-0.67, 11.62, 22.69], [4.8, 7.54, 22.65], [-6.84, 6.85, 20.67], [4.11, 5.5, 20.57], [-0.68, 11.63, 20.67], [-3.42, 3.42, 30.73], [-4.79, 6.16, 30.59], [-2.73, 5.48, 28.74], [1.37, 10.96, 28.74], [-3.42, 3.42, 28.78], [-3.42, 3.42, 26.73], [-4.79, 6.17, 26.73], [-2.74, 5.49, 24.72], [1.37, 10.94, 24.72], [-3.42, 3.43, 24.71], [-3.42, 3.42, 22.71], [-4.79, 6.16, 22.65], [-2.78, 5.45, 20.53], [1.41, 10.91, 20.53], [-3.42, 3.43, 20.7], [2.06, 6.16, 30.73], [0.69, 8.9, 30.59], [2.75, 8.22, 28.74], [0.0, 6.85, 28.74], [2.06, 6.16, 28.78], [2.06, 6.16, 26.73], [0.69, 8.91, 26.73], [2.76, 8.21, 24.72], [0.0, 6.85, 24.69], [2.06, 6.16, 24.71], [2.08, 6.17, 22.69], [0.69, 8.91, 22.65], [2.79, 8.26, 20.53], [-0.0, 6.85, 20.67], [2.07, 6.17, 20.67]], "relaxed_positions_A": [[1.39, 4.2, 8.01], [-1.39, 9.48, 8.0], [-4.21, 8.24, 8.0], [4.21, 5.46, 8.0], [-3.43, 10.27, 7.67], [-0.67, 11.54, 7.77], [0.68, 2.15, 7.77], [2.16, 6.17, 7.77], [-2.16, 7.52, 7.77], [-1.94, 7.53, 9.97], [1.93, 6.16, 9.97], [-0.68, 11.76, 9.97], [0.68, 1.93, 9.97], [-0.0, 13.69, 10.04], [-4.06, 8.22, 9.98], [4.06, 5.47, 9.98], [-1.38, 9.64, 9.98], [1.37, 4.06, 9.98], [1.48, 4.15, 12.11], [-1.49, 9.54, 12.11], [-4.16, 8.33, 12.11], [4.15, 5.36, 12.11], [-3.42, 10.27, 12.14], [-0.64, 11.57, 12.12], [0.64, 2.13, 12.12], [2.12, 6.22, 12.12], [-2.13, 7.48, 12.12], [-1.95, 7.58, 14.28], [1.94, 6.11, 14.28], [-0.73, 11.75, 14.28], [0.73, 1.94, 14.28], [-0.0, 13.7, 14.26], [-4.05, 8.17, 14.21], [4.04, 5.52, 14.21], [-1.32, 9.65, 14.21], [1.32, 4.04, 14.21], [1.49, 4.15, 16.34], [-1.49, 9.55, 16.35], [-4.15, 8.34, 16.35], [4.15, 5.36, 16.35], [-3.43, 10.27, 16.35], [-0.62, 11.55, 16.39], [0.62, 2.14, 16.39], [2.14, 6.23, 16.39], [-2.14, 7.47, 16.39], [-1.98, 7.59, 18.58], [1.98, 6.11, 18.58], [-0.74, 11.72, 18.58], [0.74, 1.98, 18.58], [-0.0, -0.0, 18.47], [-4.08, 8.18, 18.51], [4.08, 5.52, 18.51], [-1.33, 9.62, 18.51], [1.33, 4.08, 18.51], [1.39, 11.05, 8.01], [-1.39, 2.64, 8.0], [2.64, 8.24, 8.0], [-2.64, 5.46, 8.0], [3.42, 10.27, 7.67], [-0.67, 4.69, 7.77], [0.68, 9.0, 7.77], [-4.69, 6.17, 7.77], [4.69, 7.52, 7.77], [4.91, 7.53, 9.97], [-4.92, 6.16, 9.97], [-0.68, 4.91, 9.97], [0.68, 8.78, 9.97], [-0.0, 6.84, 10.04], [2.79, 8.22, 9.98], [-2.79, 5.47, 9.98], [-1.38, 2.79, 9.98], [1.37, 10.91, 9.98], [1.48, 11.0, 12.11], [-1.49, 2.69, 12.11], [2.69, 8.33, 12.11], [-2.7, 5.36, 12.11], [3.42, 10.27, 12.14], [-0.64, 4.72, 12.12], [0.64, 8.98, 12.12], [-4.72, 6.22, 12.12], [4.72, 7.48, 12.12], [4.91, 7.55, 14.28], [-4.91, 6.14, 14.28], [-0.71, 4.91, 14.28], [0.7, 8.78, 14.28], [-0.0, 6.85, 14.26], [2.78, 8.16, 14.23], [-2.78, 5.53, 14.23], [-1.31, 2.78, 14.23], [1.31, 10.92, 14.23], [1.47, 10.97, 16.39], [-1.47, 2.72, 16.39], [2.72, 8.32, 16.39], [-2.72, 5.38, 16.39], [3.42, 10.27, 16.38], [-0.64, 4.75, 16.37], [0.63, 8.95, 16.37], [-4.75, 6.21, 16.37], [4.75, 7.48, 16.37], [4.87, 7.58, 18.46], [-4.88, 6.12, 18.46], [-0.73, 4.87, 18.46], [0.73, 8.82, 18.46], [-0.0, 6.85, 18.47], [2.77, 8.17, 18.51], [-2.77, 5.52, 18.51], [-1.33, 2.77, 18.51], [1.33, 10.92, 18.51], [0.68, 2.05, 30.83], [-0.69, 4.79, 30.69], [1.37, 4.11, 28.84], [-1.37, 2.74, 28.84], [0.68, 2.05, 28.88], [0.69, 2.05, 26.83], [-0.69, 4.8, 26.83], [1.38, 4.1, 24.79], [-1.36, 2.75, 24.82], [0.69, 2.05, 24.78], [0.64, 2.07, 22.73], [-0.68, 4.8, 22.74], [1.35, 4.11, 20.58], [-1.4, 2.8, 20.54], [0.68, 2.07, 20.68], [-2.06, 7.53, 30.83], [-3.42, 10.27, 30.69], [-1.37, 9.59, 28.84], [-4.11, 8.22, 28.84], [-2.06, 7.53, 28.88], [-2.05, 7.53, 26.83], [-3.43, 10.28, 26.83], [-1.38, 9.59, 24.79], [-4.11, 8.23, 24.79], [-2.05, 7.54, 24.78], [-2.07, 7.49, 22.73], [3.42, 3.42, 22.65], [-1.35, 9.59, 20.58], [-4.11, 8.2, 20.58], [-2.07, 7.53, 20.68], [-0.69, 11.64, 30.83], [4.79, 7.53, 30.69], [-6.85, 6.85, 28.84], [4.11, 5.48, 28.84], [-0.69, 11.64, 28.88], [-0.68, 11.64, 26.83], [4.79, 7.54, 26.83], [-6.85, 6.85, 24.79], [4.11, 5.46, 24.79], [-0.69, 11.64, 24.78], [-0.64, 11.63, 22.73], [4.8, 7.53, 22.74], [-6.85, 6.85, 20.68], [4.11, 5.5, 20.58], [-0.69, 11.63, 20.68], [-3.43, 3.42, 30.83], [-4.79, 6.16, 30.69], [-2.74, 5.48, 28.84], [1.37, 10.96, 28.84], [-3.43, 3.42, 28.88], [-3.42, 3.42, 26.83], [-4.8, 6.17, 26.83], [-2.75, 5.48, 24.82], [1.36, 10.95, 24.82], [-3.42, 3.42, 24.79], [-3.42, 3.42, 22.77], [-4.8, 6.17, 22.74], [-2.8, 5.44, 20.54], [1.4, 10.9, 20.54], [-3.42, 3.42, 20.78], [2.05, 6.16, 30.83], [0.68, 8.9, 30.69], [2.74, 8.22, 28.84], [-0.0, 6.85, 28.84], [2.05, 6.16, 28.88], [2.06, 6.16, 26.83], [0.68, 8.91, 26.83], [2.75, 8.21, 24.82], [0.0, 6.85, 24.79], [2.05, 6.16, 24.78], [2.07, 6.2, 22.73], [0.68, 8.9, 22.74], [2.8, 8.25, 20.54], [-0.0, 6.85, 20.68], [2.07, 6.16, 20.68]], "largest_force_eV_per_A": 0.026}, "run_times": ["structure search with the learned potential PET-MAD and D3 (183 atoms): 347 s on 16 vCPUs (AMD EPYC).", "r²SCAN+rVV10 relaxation of a slab in our DFT code, 5 runs (75 to 183 atoms): 118 to 814 s each on 16 vCPUs (Intel Xeon).", "r²SCAN+rVV10 single point of a slab in our DFT code (183 atoms): 352 s on 60 vCPUs (Intel Xeon).", "r²SCAN+rVV10 single point of a slab in our DFT code, 4 runs (75 to 183 atoms): 90 to 637 s each on 16 vCPUs (Intel Xeon)."]}